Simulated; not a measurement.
{"title": "In(CH₃)₂* → InCH₃* + CH₃*, at the two atoms of one dimer (Ge–In(CH₃)₂ and Ge–CH₃) on Ge(001)-2×1", "sort": "decomposition of an adsorbed fragment", "process": "epitaxy on Ge from the vapour, or its doping, pretreatment or contamination", "equation": "In(CH₃)₂* → InCH₃* + CH₃*", "surface": "Ge(001)-2×1: rows of dimers, eight to a cell. It is clean but for the reacting site. The site is the two atoms of one dimer (Ge and Ge), of which the first bears In(CH₃)₂ and the second CH₃. In the equation, * marks a group on the surface.", "series": [{"series": "decomposition of an adsorbed fragment, as the crystal changes (reaction: In(CH₃)₂* → InCH₃* + CH₃*; face: (001)-2×1; cover of the other sites: none; site: the two atoms of one dimer; other atom's group: CH₃)", "what_changes": "the crystal", "here": "Ge, at the two atoms of one dimer (Ge–In(CH₃)₂ and Ge–CH₃)"}, {"series": "decomposition of an adsorbed fragment, as the reaction changes (crystal: Ge; face: (001)-2×1; cover of the other sites: none; site: the two atoms of one dimer; other atom's group: CH₃)", "what_changes": "the reaction", "here": "In(CH₃)₂* → InCH₃* + CH₃*, at the two atoms of one dimer (Ge–In(CH₃)₂ and Ge–CH₃)"}, {"series": "decomposition of an adsorbed fragment, as the site changes (reaction: In(CH₃)₂* → InCH₃* + CH₃*; crystal: Ge; face: (001)-2×1; cover of the other sites: none; other atom's group: CH₃)", "what_changes": "the site", "here": "at the two atoms of one dimer (Ge–In(CH₃)₂ and Ge–CH₃)"}], "method": {"slab": "The slab has 7 atomic layers, and was built at the bulk's r²SCAN+rVV10 lattice constants. Its lowest two layers are held, as is the underside's ending of H. The top's reconstruction and cover were chosen, and weren't tested against others. For this record DFT relaxed all but the 64 held atoms of the slab's 157 (InGe₁₁₂C₃H₄₁), in a periodic cell of 16.00 by 16.00 Å at 90° (2.56 nm²) that is 25 Å high.", "dft": "Plane-wave PAW DFT in our DFT code, with a cutoff of 510 eV (around which the plane waves fade out), the single k-point (0.25, 0.25), Gaussian smearing of 0.02 eV and a dipole correction. Structures were converged on r²SCAN+rVV10's own forces, to 0.03 eV/Å unless a doubt says otherwise, by our optimiser, in which a learned potential only chooses the next point. Each energy is then a single point with a search for lower electronic states, magnetic ones included. The values in HSE06-D3(BJ), rev-vdW-DF2 and RPBE are such single points on r²SCAN+rVV10's structures, and not those methods' own minima or saddles. RPBE has no dispersion term, so can put a state that dispersion binds, as it does a large adsorbed molecule, far too high.", "search": "Paths were searched with the potential PET-MAD (PET-MAD-S 1.6, learned from r²SCAN without spin), with D3(BJ) added. From 7 choices of reacting atoms it relaxed 112 poses with the bonds half made, tried to climb from 18 of them to saddles, and drove the bonds from 10 other starts, and found 4 paths, repeats included. The choices were of these sorts: the group's CH₃ moves to a surface Ge atom that is two bonds from its site, and its In atom bonds to a surface Ge atom that is bonded to its site; the group's CH₃ moves to a surface Ge atom that is two bonds from its site, and its In atom bonds to a surface Ge atom that is two bonds from its site; the group's CH₃ moves to a surface Ge atom that is three or more bonds from its site, and its In atom bonds to a surface Ge atom that is bonded to its site; the group's CH₃ moves to a surface Ge atom that is three or more bonds from its site, and its In atom bonds to a surface Ge atom that is two bonds from its site. One of the lowest paths was then tried in DFT. Each saddle has a negative curvature in DFT, and was followed down on both sides. A lower path, or another reaction altogether, may exist.", "zero_point_terms": "They are harmonic, from the vibrations of 18 atoms at and around the reacting bonds, with all the others held. Each is for r²SCAN+rVV10's own states, and needn't suit a method whose value is between others.", "warnings": "The optimiser's points go through the program's interface for dynamics, which can warn of a trajectory's energy whenever the search jumps to an unrelated structure. A real change of electronic state at a given structure shows against its single point, and is then listed as a doubt."}, "known_errors": ["This sort of step missed our check against measurements. Against a barrier that we estimated from the measured lifetime of SiH₃ on Si(001) and an assumed prefactor, with zero-point terms added and the lowest of our mechanisms, r²SCAN+rVV10 was 0.34 eV too low (36% of its size). On the same structures the error was 0.34 eV (37%) in HSE06-D3(BJ), 0.53 eV (56%) in rev-vdW-DF2, 0.40 eV (43%) in RPBE.", "In 94 random steps of this kind, a second search with two to four times the tries found a path more than 0.1 eV lower, or one with no barrier, in 6, where barriers averaged 1.0 eV. Six slower ones hadn't ended, and neither search can find a mechanism that wasn't among its routes.", "On our structures, mostly of non-metals, VASP's single points repeated 133 of r²SCAN+rVV10's barriers to 0.008 eV on average (1% of their mean size), and 159 reaction energies to 0.012 eV (1%). A finer k-mesh moved such values by under 0.01 eV on average (under 1%), and by 0.17 eV at most.", "Energies are electronic ones, extrapolated to no smearing, with no zero-point, thermal or entropy terms and no spin–orbit coupling. They hold for this slab and coverage, and the slab's size wasn't varied for this case."], "reacting_bonds": {"site_and_mechanism": "the group's CH₃ moves to a surface Ge atom that is three or more bonds from its site, and its In atom bonds to a surface Ge atom that is two bonds from its site", "bonds_to_form": ["C150–Ge10", "In149–Ge15"], "bonds_to_break": ["In149–C150"]}, "outcome": "One saddle was found on the path.", "values": [{"quantity": "barrier", "definition": "The energy of the saddle less that of the surface before the step.", "eV": {"r²SCAN+rVV10": 0.56, "HSE06-D3(BJ)": 0.62, "rev-vdW-DF2": 0.55, "RPBE": 0.83}, "agreement": "The slab's 3 methods with dispersion span 0.07 eV, or 12% of r²SCAN+rVV10's value.", "zero_point_term_to_add_eV": {"r²SCAN+rVV10": -0.02}}, {"quantity": "reverse barrier", "definition": "The energy of the saddle less that of the path's end.", "eV": {"r²SCAN+rVV10": 1.34, "HSE06-D3(BJ)": 1.27, "rev-vdW-DF2": 1.18, "RPBE": 1.35}, "agreement": "The slab's 3 methods with dispersion span 0.16 eV, or 12% of r²SCAN+rVV10's value.", "zero_point_term_to_add_eV": {"r²SCAN+rVV10": -0.06}}, {"quantity": "reaction energy", "definition": "The energy of the path's end less that of the surface before the step. It's negative where the step releases energy. The product is the minimum in which this path ends, and may not be the lowest.", "eV": {"r²SCAN+rVV10": -0.79, "HSE06-D3(BJ)": -0.65, "rev-vdW-DF2": -0.63, "RPBE": -0.52}, "agreement": "The slab's 3 methods with dispersion agree on the sign, and span 0.16 eV, or 20% of r²SCAN+rVV10's value. RPBE, without dispersion, has the same sign as r²SCAN+rVV10.", "zero_point_term_to_add_eV": {"r²SCAN+rVV10": 0.04}}, {"quantity": "reaction energy to the lowest product found", "definition": "The same equation's energy, to the lowest product of a separate search over sites and conformers, which was built by rule and relaxed by DFT. No path to that product was calculated. This case's series take this value. Its route or site, before it relaxed: the group's In atom bridges to a Ge atom of the next dimer along the row, and what it loses takes that dimer's other atom. In it Ge15 is bonded to Ge27, Ge31, Ge16 and In149; Ge16 is bonded to C150, Ge28, Ge32 and Ge15; In149 is bonded to C154, Ge11, Ge15 and Ge27; C150 is bonded to H153, H152, H151 and Ge16.", "eV": {"r²SCAN+rVV10": -1.12, "HSE06-D3(BJ)": -1.04, "rev-vdW-DF2": -0.92, "RPBE": -0.81}, "agreement": "The slab's 3 methods with dispersion agree on the sign, and span 0.20 eV, or 18% of r²SCAN+rVV10's value. RPBE, without dispersion, has the same sign as r²SCAN+rVV10."}], "rate_constants": {"about": "log₁₀ of rates in s⁻¹ over one saddle at one site, by harmonic transition-state theory. Each takes its method's energies, and r²SCAN+rVV10's quantum vibrations of the atoms that the zero-point terms cover, with those under 50 cm⁻¹ raised to that. The spread is that of the methods with dispersion. It isn't the whole error, since tunnelling, other paths, anharmonic motion and the other atoms' entropy are left out. None is given where a barrier is too low for the theory, or from a molecule that the method binds by under 3kT. They haven't been checked against measurements, and aren't rates of growth or etching.", "tables": [{"of": "From the surface before the step over the saddle.", "rates": [{"celsius": 300, "log10_per_second": {"r²SCAN+rVV10": 7.2, "HSE06-D3(BJ)": 6.7, "rev-vdW-DF2": 7.3, "RPBE": 4.8}, "spread_in_decades": 0.6}, {"celsius": 400, "log10_per_second": {"r²SCAN+rVV10": 7.9, "HSE06-D3(BJ)": 7.4, "rev-vdW-DF2": 8.0, "RPBE": 5.9}, "spread_in_decades": 0.6}, {"celsius": 500, "log10_per_second": {"r²SCAN+rVV10": 8.5, "HSE06-D3(BJ)": 8.0, "rev-vdW-DF2": 8.5, "RPBE": 6.7}, "spread_in_decades": 0.5}]}, {"of": "Backwards from the path's end over the saddle.", "rates": [{"celsius": 300, "log10_per_second": {"r²SCAN+rVV10": 1.4, "HSE06-D3(BJ)": 2.0, "rev-vdW-DF2": 2.8, "RPBE": 1.3}, "spread_in_decades": 1.4}, {"celsius": 400, "log10_per_second": {"r²SCAN+rVV10": 3.1, "HSE06-D3(BJ)": 3.6, "rev-vdW-DF2": 4.3, "RPBE": 3.0}, "spread_in_decades": 1.2}, {"celsius": 500, "log10_per_second": {"r²SCAN+rVV10": 4.4, "HSE06-D3(BJ)": 4.8, "rev-vdW-DF2": 5.5, "RPBE": 4.3}, "spread_in_decades": 1.1}]}]}, "notes": ["The search met a form of the surface 0.06 eV below the one that it began from, and energies count from the lower. A state that doesn't share that form may be too high by about as much.", "HSE06-D3(BJ)'s values are less sure, since the program warned of the saddle (dispersion reference change)."], "states": {"about": "All of these are r²SCAN+rVV10's, unless a key names another method. An atom's number is its place in the cell, and a bonded neighbour is any atom within about 1.3 times the sum of the covalent radii, which at a saddle can be a mere contact. Energies count from the surface before the step, with any arriving gas far away. An imaginary wavenumber is from DFT's curvature along a direction that the optimiser's model gave, so its size is a lower limit. Bader's charges are left out where their basins were doubtful, and on a slab with covalent bonds between like atoms, where their signs can mislead. Löwdin's are on another scale, and are too positive by the electrons that their orbitals miss, as their mean shows. A slab's gap and edges are those of the whole thin slab at its k-points, surface states and underside included, so they aren't the material's own. Those points omit Γ, so they can overstate even the slab's gap, and serve only to compare states. The dipole is the whole cell's, and is positive where its positive end is on top.", "in_order": [{"state": "the surface before the step", "is": "a minimum", "energy_eV": 0.0, "lengths_Å": {"C150–Ge10": 3.42, "In149–Ge15": 3.98, "In149–C150": 2.18}, "bonded_neighbours_Å": {"Ge10": "Ge26 2.45, Ge22 2.45, Ge9 2.55", "Ge15": "Ge16 2.51, Ge31 2.53, Ge27 2.53", "In149": "C154 2.16, C150 2.18, Ge11 2.62", "C150": "H152 1.09, H153 1.09, H151 1.09, In149 2.18"}, "loewdin_charges_e": {"Ge10": 0.21, "Ge15": -0.14, "In149": 0.78, "C150": -0.76, "mean of all atoms": 0.03}, "gap_eV": {"r²SCAN+rVV10": 0.74, "HSE06-D3(BJ)": 1.1}, "band_edges_from_the_vacuum_eV": {"r²SCAN+rVV10": {"highest_filled": -4.86, "lowest_empty": -4.12}, "HSE06-D3(BJ)": {"highest_filled": -4.99, "lowest_empty": -3.89}}, "dipole_e_Å": 0.25}, {"state": "the path's start", "is": "a minimum", "energy_eV": 0.0, "lengths_Å": {"C150–Ge10": 3.42, "In149–Ge15": 3.98, "In149–C150": 2.18}, "bonded_neighbours_Å": {"Ge10": "Ge26 2.45, Ge22 2.45, Ge9 2.55", "Ge15": "Ge16 2.51, Ge31 2.53, Ge27 2.53", "In149": "C154 2.16, C150 2.18, Ge11 2.62", "C150": "H152 1.09, H153 1.09, H151 1.09, In149 2.18"}, "loewdin_charges_e": {"Ge10": 0.21, "Ge15": -0.14, "In149": 0.78, "C150": -0.76, "mean of all atoms": 0.03}, "gap_eV": {"r²SCAN+rVV10": 0.74, "HSE06-D3(BJ)": 1.1}, "dipole_e_Å": 0.25}, {"state": "the saddle", "is": "a saddle", "energy_eV": 0.56, "lengths_Å": {"C150–Ge10": 2.61, "In149–Ge15": 4.16, "In149–C150": 2.29}, "angles_deg": {"In149–C150–Ge10": 87, "C150–In149–Ge15": 168}, "imaginary_wavenumber_per_cm": 159, "bonded_neighbours_Å": {"Ge10": "Ge22 2.45, Ge26 2.48, Ge9 2.65", "Ge15": "Ge16 2.49, Ge31 2.51, Ge27 2.53", "In149": "C154 2.17, C150 2.29, Ge11 2.67", "C150": "H151 1.09, H153 1.10, H152 1.10, In149 2.29"}, "loewdin_charges_e": {"Ge10": 0.2, "Ge15": -0.13, "In149": 0.69, "C150": -0.73, "mean of all atoms": 0.03}, "gap_eV": {"r²SCAN+rVV10": 0.79, "HSE06-D3(BJ)": 1.14}, "dipole_e_Å": 0.33}, {"state": "the path's end", "is": "a minimum", "energy_eV": -0.79, "lengths_Å": {"C150–Ge10": 1.98, "In149–Ge15": 2.76, "In149–C150": 4.22}, "bonded_neighbours_Å": {"Ge10": "C150 1.98, Ge22 2.46, Ge26 2.47, Ge9 2.59", "Ge15": "Ge16 2.49, Ge27 2.50, Ge31 2.50, In149 2.76", "In149": "C154 2.16, Ge11 2.66, Ge15 2.76, Ge27 3.29", "C150": "H152 1.09, H153 1.09, H151 1.09, Ge10 1.98"}, "loewdin_charges_e": {"Ge10": 0.26, "Ge15": -0.13, "In149": 0.57, "C150": -0.67, "mean of all atoms": 0.03}, "gap_eV": {"r²SCAN+rVV10": 0.61, "HSE06-D3(BJ)": 0.94}, "dipole_e_Å": 0.39}]}, "structures": {"about": "Positions in Å of the reacting groups and the atoms that hold them, with the vacuum along +z. The slab is periodic in its plane, so two bonded atoms may be printed a cell apart. The minima and saddles are r²SCAN+rVV10's.", "the path's start": "Ge9 0.63 8.00 15.77; Ge10 3.04 8.01 14.95; Ge11 8.66 8.00 15.36; Ge15 8.56 11.93 15.70; Ge16 10.95 12.03 14.94; Ge22 3.91 5.88 14.12; Ge26 3.91 10.13 14.10; Ge27 8.13 10.04 14.07; Ge31 8.07 13.86 14.15; In149 7.49 8.61 17.62; C150 5.32 8.40 17.47; H151 5.11 7.55 16.81; H152 4.85 8.25 18.44; H153 4.92 9.31 17.02; C154 8.54 9.31 19.37", "the saddle": "Ge9 0.77 7.99 15.84; Ge10 3.32 7.98 15.12; Ge11 8.41 8.01 15.29; Ge15 8.58 11.96 15.66; Ge16 10.95 12.06 14.90; Ge22 3.91 5.85 14.05; Ge26 3.98 10.16 14.14; Ge27 8.12 10.10 14.00; Ge31 8.08 13.87 14.11; In149 6.23 8.68 16.69; C150 4.58 7.21 17.28; H151 4.96 6.21 17.05; H152 4.78 7.48 18.32; H153 3.48 7.15 17.26; C154 5.93 10.44 17.92", "the path's end": "Ge9 0.66 8.01 15.80; Ge10 3.21 7.99 15.38; Ge11 8.69 8.10 15.32; Ge15 8.68 11.88 15.42; Ge16 11.10 12.04 14.89; Ge22 3.85 5.96 14.15; Ge26 3.88 10.03 14.16; Ge27 8.13 10.01 13.85; Ge31 8.03 13.94 14.16; In149 7.86 9.87 17.13; C150 4.10 7.96 17.15; H151 5.17 7.84 17.02; H152 3.89 8.89 17.68; H153 3.72 7.12 17.73; C154 6.40 10.35 18.65"}, "run_times": ["relaxations with the learned potential PET-MAD and D3(BJ) (157 atoms): 89 s on 8 vCPUs (AMD EPYC).", "r²SCAN+rVV10 relaxation in our DFT code, with the learned potential PET-MAD choosing the steps, 15 runs (157 to 159 atoms): 123 to 2,252 s each on 16 vCPUs (AMD EPYC, Intel Xeon).", "r²SCAN+rVV10 single point in our DFT code, with a search for lower electronic states, 17 runs (157 atoms): 271 to 1,151 s each on 16 vCPUs (AMD EPYC, AMD EPYC 9755, Intel Xeon, Intel Xeon 6975P-C, Intel Xeon Platinum 8488C).", "search for the step's paths with the learned potential PET-MAD and D3(BJ) (157 atoms): 4,737 s on 16 vCPUs (AMD EPYC).", "r²SCAN+rVV10 search for saddles and their ends in our DFT code, with the learned potential PET-MAD choosing the steps, 2 runs (157 atoms): 2,450 to 3,065 s each on 16 vCPUs (Intel Xeon).", "rev-vdW-DF2 single point in our DFT code, with a search for lower electronic states, 2 runs (157 atoms): 207 to 278 s each on 16 vCPUs (AMD EPYC, Intel Xeon 6975P-C).", "RPBE single point in our DFT code, with a search for lower electronic states, 2 runs (157 atoms): 213 to 296 s each on 16 vCPUs (AMD EPYC 9755, Intel Xeon).", "HSE06-D3(BJ) single point in our DFT code, with a search for lower electronic states, 2 runs (157 atoms): 39 to 41 s each on one H100.", "rev-vdW-DF2 single points on 2 structures in our DFT code, with a search for lower electronic states (157 atoms): 569 s on 16 vCPUs (Intel Xeon).", "RPBE single points on 2 structures in our DFT code, with a search for lower electronic states (157 atoms): 691 s on 16 vCPUs (Intel Xeon).", "HSE06-D3(BJ) single points on 2 structures in our DFT code, with a search for lower electronic states (157 atoms): 1,493 s on 32 vCPUs (AMD EPYC).", "r²SCAN+rVV10 force constants by finite differences in our DFT code, 6 runs (157 atoms): 3,503 to 10,939 s each on 16 vCPUs (AMD EPYC, Intel Xeon).", "rev-vdW-DF2 single points on 3 structures in our DFT code, with a search for lower electronic states (157 atoms): 684 s on 16 vCPUs (Intel Xeon).", "RPBE single points on 3 structures in our DFT code, with a search for lower electronic states (157 atoms): 909 s on 16 vCPUs (Intel Xeon).", "HSE06-D3(BJ) single points on 3 structures in our DFT code, with a search for lower electronic states (157 atoms): 118 s on one H100.", "search for the lowest product with the learned potential PET-MAD and D3(BJ) (157 atoms): 865 s on 16 vCPUs (AMD EPYC)."]}